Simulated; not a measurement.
{"formula": "InS", "space_group": "I4/mmm", "property": "Seebeck coefficient against doping and temperature", "of": {"carriers": "electrons"}, "method": {"name": "Boltzmann equation at a constant relaxation time, on HSE06's bands with spin–orbit coupling, as our own script fitted them to its levels and r²SCAN's", "program": "The DFT code and BoltzTraP2 26.3.1", "known_error": "In our tests on 16 doped crystals with gaps under 1 eV in r²SCAN, it missed 66 measured coefficients by 20 μV/K in the median, and nine in ten by under 70."}, "notes": ["BoltzTraP2 interpolated the bands from 460 k-points that symmetry leaves distinct, and misses further points near the edges by about 1 meV.", "The undoped values hang on the gap, and the coefficient above all on the assumption that electrons and holes have the same relaxation time. At 300 K they hold only for a perfect crystal, since a real one's defects can outnumber so few carriers. At 300 K the coefficient can be tens of μV/K off, since the sums count no state over 18 kT from the Fermi level.", "Each mass is that of one parabolic band with as many electrons and the same conductivity or Seebeck coefficient. Those are of the electrons alone, and count the undoped crystal's own among them.", "The values without an axis are for grains of all orientations side by side.", "While one sign of carrier conducts, the coefficient depends on how the relaxation time changes with energy, and not on its length. The second set of values has scattering in proportion to the density of states, which in doped crystals missed measurements by more, nearly always falling short, and sometimes had the wrong sign.", "The highest power factor is sought among the dopings of 10¹⁷ to 10²¹ per cm³ that give the coefficient the carriers' own sign, and leave the Fermi level within 0.5 eV of the gap.", "Doping only moves the Fermi level in the static crystal's bands, which is crude at 10²¹ per cm³. Phonon drag and polarons are left out, and whether the crystal can be so doped or so heated isn't calculated."], "caution": "The crystal's structure or ground state is in some doubt; see the notes after the results.", "structure": {"cell": {"a": 3.981, "c": 11.272}, "sites": [["In", "4e", 0, 0, 0.124], ["S", "4e", 0, 0, 0.3481]], "relaxed_in": "r²SCAN", "starting_structure": "a calculated one from the Materials Cloud three-dimensional crystals database, as copied in the data set Massive Atomic Diversity"}, "values": {"net_doping_per_cm3": [1e+18, 1e+19, 1e+20, 1e+21], "seebeck_coefficient_microvolt_per_K": {"300 K": [-467, -273, -107, -26], "600 K": [-540, -365, -181, -52], "900 K": [-142, -387, -228, -75]}, "seebeck_coefficient_with_scattering_by_density_of_states_microvolt_per_K": {"300 K": [-419, -228, -71, -15], "600 K": [-486, -312, -134, -31], "900 K": [-129, -336, -179, -46]}, "seebeck_coefficient_by_axis_microvolt_per_K": {"a": {"300 K": [-480, -286, -124, -32], "600 K": [-525, -391, -206, -63], "900 K": [112, -369, -256, -91]}, "c": {"300 K": [-463, -268, -101, -22], "600 K": [-546, -355, -169, -43], "900 K": [-401, -396, -214, -62]}}, "conductivity_over_relaxation_time_1e18_per_ohm_m_s": {"300 K": [0.085, 0.85, 8.4, 77], "600 K": [0.086, 0.84, 8.3, 76], "900 K": [0.3, 0.87, 8.2, 75]}, "conductivity_over_relaxation_time_by_axis_1e18_per_ohm_m_s": {"a": {"300 K": [0.031, 0.31, 3.4, 50], "600 K": [0.037, 0.36, 3.8, 51], "900 K": [0.23, 0.44, 4.2, 51]}, "c": {"300 K": [0.19, 1.9, 18, 130], "600 K": [0.18, 1.8, 17, 130], "900 K": [0.44, 1.7, 16, 120]}}, "undoped_seebeck_coefficient_microvolt_per_K": {"300 K": 114, "600 K": 23, "900 K": -12}, "undoped_seebeck_coefficient_with_scattering_by_density_of_states_microvolt_per_K": {"300 K": 216, "600 K": 52, "900 K": -17}, "undoped_seebeck_coefficient_by_axis_microvolt_per_K": {"a": {"300 K": 768, "600 K": 378, "900 K": 234}, "c": {"300 K": -742, "600 K": -449, "900 K": -345}}, "undoped_conductivity_over_relaxation_time_1e18_per_ohm_m_s": {"300 K": 1.6e-05, "600 K": 0.02, "900 K": 0.28}, "undoped_conductivity_over_relaxation_time_by_axis_1e18_per_ohm_m_s": {"a": {"300 K": 1.4e-05, "600 K": 0.017, "900 K": 0.25}, "c": {"300 K": 2.1e-05, "600 K": 0.026, "900 K": 0.36}}, "undoped_carriers_of_each_sign_per_cm3": {"300 K": 87000000000000.0, "600 K": 1.2e+17, "900 K": 1.8e+18}, "fermi_level_above_the_conduction_band_bottom_eV": {"300 K": [-0.08, -0.01, 0.09, 0.4], "600 K": [-0.21, -0.08, 0.06, 0.39], "900 K": [-0.29, -0.18, 0.02, 0.38]}, "conductivity_mass_in_electron_masses": {"300 K": [0.33, 0.33, 0.34, 0.36], "600 K": [0.34, 0.34, 0.34, 0.37], "900 K": [0.34, 0.34, 0.34, 0.37]}, "seebeck_mass_in_electron_masses": {"300 K": [0.82, 0.82, 0.84, 0.87], "600 K": [0.85, 0.85, 0.87, 0.87], "900 K": [0.87, 0.87, 0.88, 0.87]}, "highest_power_factor_over_relaxation_time_1e10_W_per_m_K2_s": {"300 K": 9.7, "600 K": 30, "900 K": 53}, "doping_at_that_power_factor_per_cm3": {"300 K": 1e+20, "600 K": 2e+20, "900 K": 3e+20}, "seebeck_coefficient_at_that_power_factor_microvolt_per_K": {"300 K": -103, "600 K": -124, "900 K": -138}, "gap_of_these_bands_eV": 0.63}, "ground_state": {"method": "r²SCAN", "program": "dft", "energy_above_hull_meV_per_atom": 44, "magnetic_order": "none"}, "notes_on_the_results": {"notes": ["The bands are r²SCAN's, corrected by a fit to HSE06's own levels at 62 k-points. Near the edges the fit misses a point that is left out of it by about 1 meV, on average.", "The bands have a gap of 0.63 eV, against a gap of 0.32 eV in r²SCAN with spin–orbit coupling.", "Within 0.3 eV of their bottom, the conduction bands have minima at the zone-boundary point k = (0.5, 0.5, 0.5) (2 valleys) and at a point near k = (0, 0, 0.81) (2 valleys, 0.12 eV higher). Here k is in the reciprocal axes of the conventional cell. Valleys with a barrier of under 15 meV between them count as one.", "The undoped crystal's own electrons and holes change the coefficient by 10 μV/K or more up to 10¹⁸ per cm³ at 600 K and up to 10¹⁹ at 900 K, and the second set's often at heavier doping and lower temperature too. Those values hang on the gap, and on giving electrons and holes the same relaxation time.", "The remaining notes are on the crystal's structure and ground state.", "The crystal lies 44 meV per atom above another structure of this formula, one built by analogy with a form of InSe, in space group P6_3/mmc.", "Another structure of this formula, a measured one (COD 1540925) in space group Pnnm, lies 39 meV per atom below the crystal.", "In r²SCAN, a gap as narrow as this crystal's is often half the real one, or less."]}, "run_times": {"this_property": ["r²SCAN+SOC single point with band energies, 4 runs (4 atoms, 200 k-points): from 6 s (bands at 14 k-points) to 10 s (bands at 64 k-points) on 4 vCPUs (AMD EPYC), summing to 32 s.", "r²SCAN+SOC single point with band energies, 2 runs (4 atoms, 200 k-points): 8 s (bands at 199 k-points) and 9 s (bands at 184 k-points) on 16 vCPUs (AMD EPYC).", "Gaussian-process model of a hybrid's correction to the bands, 3 runs: 1 to 2 s each on 4 vCPUs (AMD EPYC), summing to 5 s.", "HSE06+SOC single point with band energies, 2 runs (4 atoms, 72 k-points, light settings): 26 s (bands at 20 k-points) and 30 s (bands at 28 k-points) on 16 vCPUs (AMD EPYC).", "BoltzTraP2, band interpolation and Boltzmann transport (4 atoms, 2 bands, 460 irreducible k-points): 15 s on 4 vCPUs (AMD EPYC).", "BoltzTraP2, band interpolation and search for valleys (4 atoms, 2 bands, 460 irreducible k-points): 15 s on 4 vCPUs (AMD EPYC).", "Together these used 24 vCPU-minutes."]}}